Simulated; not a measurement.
{"formula": "LaPdCd", "space_group": "P-62m", "property": "plasma frequency and Fermi velocity", "method": {"name": "r²SCAN", "program": "The DFT code and BoltzTraP2 26.3.1", "known_error": "In our tests on 28 metals, its plasma frequencies missed the measured ones by 13% in the median and were mostly too high, most of all in the magnets Fe and FeSn, at 1.7 and 2.6 times the measured."}, "notes": ["BoltzTraP2 interpolated the bands from 228 irreducible k-points. The sums over the Fermi surface are at 300 K, without spin–orbit coupling. The plasma frequency is Drude's, unscreened. All electrons are taken to have one mean free path λ, which isn't calculated. Correlations that make electrons heavier are left out."], "values": {"plasma_frequency_eV": 3.31, "rms_fermi_velocity_1e5_m_per_s": 3.75, "resistivity_times_mean_free_path_1e-16_ohm_m2": 18.2, "lowest_plasma_frequency_eV": 2.89, "highest_plasma_frequency_eV": 4.01, "resistivity_times_mean_free_path_along_best_axis_1e-16_ohm_m2": 12.2, "resistivity_times_mean_free_path_along_worst_axis_1e-16_ohm_m2": 24.1}, "structure": {"cell": {"a": 7.756, "c": 4.131}, "sites": [["La", "3f", 0.4096, 0, 0], ["Pd", "1a", 0, 0, 0], ["Pd", "2d", "1/3", "2/3", 0.5], ["Cd", "3g", 0.7547, 0, 0.5]], "relaxed_in": "r²SCAN", "starting_structure": "a calculated one from the Materials Project"}, "ground_state": {"method": "r²SCAN", "program": "dft", "energy_above_hull_meV_per_atom": 0, "magnetic_order": "none"}, "notes_on_the_results": {"notes": ["The plasma frequency is 2.89 eV in the ab plane and 4.01 along c, with a root mean square of 3.31. On their own k-mesh, these sums have 0.71 states per eV and atom at the Fermi level.", "The resistivity times λ is 24.1 × 10⁻¹⁶ Ω m² in the ab plane and 12.2 along c, with a harmonic mean of 18.2."]}, "run_times": {"this_property": ["r²SCAN single point with band energies (9 atoms, 250 k-points, bands at 42 k-points): 34 s on 4 vCPUs (AMD EPYC).", "r²SCAN single point with band energies, 4 runs (9 atoms, 250 k-points): from 21 s (bands at 108 k-points) to 33 s (bands at 320 k-points) on 16 vCPUs (AMD EPYC), summing to 1.8 min.", "BoltzTraP2, band interpolation and Boltzmann transport, 3 runs (9 atoms, 7 bands): from 3 s (42 irreducible k-points) to 5 s (228 irreducible k-points) on 4 vCPUs (AMD EPYC), summing to 13 s.", "Together these used 32 vCPU-minutes."]}}